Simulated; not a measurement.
{"formula": "Mn3Rh", "space_group": "Pm-3m", "property": "electric field gradients and quadrupole couplings", "method": {"name": "r²SCAN", "program": "dft", "known_error": "In our tests on 74 crystals, none a known magnet or with a U, 83 quadrupole couplings lay typically 10% from the measured ones, but small ones can be far off, and in four salts with nearly degenerate d orbitals Fe's Mössbauer splittings were mostly 1.6 to 3 times too large."}, "notes": ["The gradients are for atoms at rest. Vzz is the tensor's principal value of largest size. A coupling is the size of eQVzz/h, for the isotope's tabulated quadrupole moment Q (Stone, IAEA, INDC(NDS)-0833, 2021).", "The remaining notes are on the crystal's structure and ground state.", "r²SCAN can give a metal moments that are too large, or that the real one lacks, and can choose the wrong order.", "r²SCAN's large moments on Mn made several metals' volumes over 5% too large in our tests."], "caution": "Some of these results are doubtful; see the notes after them.", "values": {"sites": {"Mn": {"Vzz_1e21_V_per_m2": 2.93, "asymmetry": 0.01, "Vzz_axis": "along ⟨100⟩", "isotope": "55Mn", "quadrupole_coupling_size_MHz": 23.4, "highest_NQR_line_MHz": 7.02}, "Rh": {"Vzz_1e21_V_per_m2": -2.04, "asymmetry": 0.0}}}, "structure": {"cell": {"a": 3.83}, "sites": [["Mn", "3c", 0, 0.5, 0.5], ["Rh", "1a", 0, 0, 0]], "relaxed_in": "r²SCAN", "starting_structure": "a measured one from the Crystallography Open Database"}, "ground_state": {"method": "r²SCAN", "program": "dft", "energy_above_hull_meV_per_atom": 0, "magnetic_order": "ferrimagnetic"}, "notes_on_the_results": {"notes": ["Among the atoms of Mn, Vzz lies along 3 different directions.", "By Löwdin's projections, Mn's d orbitals hold 5.59 electrons, and dxy + dx²−y² − (dxz + dyz)/2 − dz² is 0.00, with z along the axis of Vzz. These counts move charge from anions to cations, so they compare only between sites with like neighbours, and to about 0.03 electron. A positive imbalance makes Vzz more positive, but uneven p orbitals, which aren't counted, often outweigh it.", "At Rh, a coarser mesh of k-points may change the gradient by up to a quarter, or by 0.04 × 10²¹ V/m² where it is small.", "The gradients are those of the magnetic state, whose order, uneven filling of the orbitals or slight distortion can give a site a gradient or an asymmetry that the structure's symmetry forbids. Where it makes a site's atoms differ, the largest is given. Vzz runs from +1.16 to +2.93 at Mn. An NQR line leaves out the hyperfine field of that order, which would split it.", "The remaining notes are on the crystal's structure and ground state.", "A non-collinear magnetic order, of which none was calculated, is likely to be lower.", "In its magnetic order, a distortion strains the crystal by up to 2.4%, which is averaged out in the structure that is given."]}, "run_times": {"this_property": ["r²SCAN single point with electric field gradients, 2 runs (4 atoms, spin-polarised): 31 s (6,750 k-points) and 70 s (17,640 k-points) on 16 vCPUs (AMD EPYC).", "r²SCAN single point (4 atoms, 3,718 k-points, spin-polarised): 61 s on 4 vCPUs (AMD EPYC).", "Together these used 31 vCPU-minutes."]}}